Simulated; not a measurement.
{"formula": "Zn2OF2", "space_group": "Ibam", "property": "Bader charges", "method": {"name": "r²SCAN, with Bader's analysis of the density", "program": "our DFT code", "known_error": "In our tests on over 100 crystals, our DFT code's and VASP's mean charges of an element differed by 0.01 e in the median, and by about 0.3 e at most, in perchlorates, where our DFT code's match a calculation with all the electrons."}, "notes": ["A Bader charge is not an oxidation state: in a salt it's usually smaller, and in an alloy it also counts how the atoms share the space.", "Our own script averages the atoms' charges, and gives any maximum of the density on a bond between two like atoms of a non-metal or metalloid to those atoms.", "The remaining notes are on the crystal's structure and ground state.", "The gap of an oxide of Zn, Cd, In or tetravalent Sn in r²SCAN is often half the real one."], "structure": {"cell": {"a": 5.126, "b": 8.103, "c": 5.673}, "sites": [["Zn", "8j", 0.2057, 0.104, 0], ["O", "4a", 0, 0, 0.25], ["F", "8j", 0.0707, 0.3395, 0]], "relaxed_in": "r²SCAN", "starting_structure": "a calculated one from the Open Quantum Materials Database"}, "values": {"mean_charges_e": {"Zn": 1.41, "O": -1.26, "F": -0.78}, "mean_basin_volumes_Å3": {"Zn": 10.0, "O": 12.7, "F": 13.1}}, "ground_state": {"method": "r²SCAN", "program": "our DFT code", "energy_above_hull_meV_per_atom": 85, "magnetic_order": "none"}, "run_times": {"this_property": ["Our DFT code, r²SCAN single point with Bader charges (10 atoms, 384 k-points): 13 s on 4 vCPUs (AMD EPYC)."]}}